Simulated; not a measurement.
{"molecule": "CrO2Me2", "what": "How dimethyldioxochromium ionises, takes up an electron and breaks into ions, in the gas", "formula": "C2H6CrO2", "ligands": {"Me": "methyl"}, "about": "Each species is calculated as one molecule in vacuum, in its lowest form found. Molecules are chosen to fill series, and some have never been made.", "series": ["The ions of MO2Me2, in the gas", "The ions of CrO2X2, in the gas", "Ions by the loss of O from MO2Me2, in the gas", "Ions by the loss of O from CrO2X2, in the gas", "Ions by the loss of Me from MO2Me2, in the gas", "Ions by the loss of X from CrO2X2, in the gas"], "method": {"program": "PySCF 2.15.1, with density fitting. Our own code converges most of its orbitals, by direct minimisation, moves the atoms, and does some of its sums in a faster order.", "structures": "Relaxed in ωB97X-D3(BJ) and def2-TZVP (def2-SVP on C and H past 12 atoms), with core potentials beyond Kr, and with diffuse s and p functions for an anion. Differences of its forces gave the harmonic vibrations. Hirshfeld's charges and spins rest on spherical, spin-restricted Hartree–Fock atoms in their ground configurations, with fractional fillings.", "search": "A neutral's shapes, conformers and spins were searched with the learned potential OrbMol-v2, and then with DFT. Each ion was relaxed in its likely spins, first in def2-SVP, from the neutral's structure, from forms that the potential proposed and, with up to 8 atoms, from stretched and bent ones. It's the lowest form that any start reached, even if its bonds changed. Other isomers weren't searched for, and may lie lower.", "energies": "Differences of single points on those structures, with all electrons and scalar relativity (X2C), in x2c-TZVPPall with diffuse s, p and d functions (on H, x2c-TZVPall with a diffuse s). Each electronic state is the lowest found in ωB97X-D3(BJ), and the other methods start from it. Open shells are unrestricted, and so is a singlet where that was found to lower it. The main method is ωB97M-V, whose VV10 term is added after convergence, and B2GP-PLYP is a double hybrid. Each species has the spin that is lowest in ωB97M-V, unless all three other functionals put another lower. PBE0, and r²SCAN more so, tend to spread a hole or an extra electron too widely, which makes such ions too stable. An anion counts only if it holds its electron, in ωB97M-V and at its own structure, since the energy of one that doesn't depends on the basis.", "CCSD(T)": "On BHandHLYP's determinant of the same state, in x2c-QZVPPall with diffuse s to f functions (on H, x2c-TZVPPall with diffuse s and p). The empty orbitals are cut to the natural ones with fillings over about 10⁻⁴, and MP2 adds the rest. The valence is correlated, with the outer core of groups 1 to 12 and the filled d shell of groups 13 and 14. It isn't extrapolated to a complete basis.", "shared_terms": "Every method's value includes the same spin–orbit shift, from two-component X2C with Boettger's screening, in a split-valence basis, with 30% exact and 70% non-collinear Slater exchange, whose spin part is scaled where a transition metal's spin would otherwise change. In tests that scaling itself lowered a state by up to 0.14 eV (2% of an ionisation energy), and which states had it isn't recorded. The shift can also miss much of a degenerate level's lowering, which matters most in small radicals of heavy metals. Adiabatic values and thresholds are for 0 K, with the same unscaled zero-point energies. Vertical ones have none. An affinity is positive where the anion lies below the neutral.", "neutrals_whose_search_was_refined_in_PBE0-D3(BJ)_in_dft": ["CrO2Me2", "CrO2Me", "CH3"]}, "checks_against_measurements": ["On 24 measured vertical ionisation energies of transition metals' compounds (d⁰ and d¹⁰ halides and oxides, metallocenes and two carbonyls), ωB97M-V is off by a mean of 0.22 eV (2.3%), which passes the limit of 5% that was set beforehand, as do its trends. It had no case like this one, so this counts as unchecked.", "On 23 measured adiabatic ionisation energies of transition metals' compounds (small oxides, carbonyls, Cp compounds and three monofluorides), ωB97M-V is off by a mean of 0.22 eV (2.9%), which passes the limit of 5% that was set beforehand, as do its trends. It had no case like this one, so this counts as unchecked.", "On 36 measured adiabatic electron affinities of transition metals' compounds (mostly oxides and carbonyls, with only two halides), ωB97M-V is off by a mean of 0.20 eV (9.8%), which passes the limit of 12% that was set beforehand, as do its trends. It had no case like this one, so this counts as unchecked.", "On 14 measured vertical detachment energies (two thirds of them of metal halides' closed-shell anions), ωB97M-V is off by a mean of 0.13 eV (2.7%), but that is too few to judge. It gave no value for 1 more. Its mean signed error is -2.0%, and its largest is 0.22 eV. Its differences between related molecules are 17% off, and 5 of the 5 that are clearly not zero have the right sign. The other methods' mean errors are PBE0-D3(BJ) 11.1% on 14, r²SCAN-D4 15.0% on 14, B2GP-PLYP-D3(BJ) 5.4% on 14, CCSD(T) 1.2% on 14.", "On 16 measured thresholds of dissociative ionisation (of halomethanes, three hydrides and three carbonyls), ωB97M-V is off by a mean of 0.25 eV (2.1%), which passes the limit of 3% that was set beforehand, as do its trends. It had no case like this one, so this counts as unchecked.", "Vertical affinities and the other thresholds have no check of their own."], "check_of_the_search": "120 of these molecules, of up to 25 atoms, were drawn at random and calculated again from other starts, with twice the search. Of 63 main-group ones, 59 kept their ionisation energies and adiabatic affinity within 0.05 eV (about 0.5% of an ionisation energy), and in 1 a value changed by over 0.2 eV or only one search found the ion. Of 57 with a transition metal, 54 kept their ionisation energies and adiabatic affinity within 0.05 eV (about 0.5% of an ionisation energy), and in none a value changed by over 0.2 eV or only one search found the ion.", "check_in_a_second_code": "Psi4 1.11 repeated ωB97M-V's single points for 56 small molecules drawn at random, from its own first guess and with no search for the electronic state. Of 99 adiabatic ionisation energies and affinities, 88 agree within 0.02 eV (about 0.2% of an ionisation energy, or 1% of an affinity), and 9 differ by over 0.1 eV. In 8 of those Psi4's total energies are the higher, as they would be if it stopped in a higher state. The median difference is 0.3 meV. ", "doubts": ["Some of these results are doubtful; see the notes after them."], "ionisation": {"vertical_ionisation_energy": {"eV": {"ωB97M-V": 11.17, "PBE0-D3(BJ)": 10.92, "r²SCAN-D4": 10.73, "B2GP-PLYP-D3(BJ)": 13.33, "CCSD(T)": 11.35}, "agreement": "They agree on its sign, and span 2.60 eV (23% of ωB97M-V's).", "of_which_eV": {"spin–orbit": 0.0}}, "adiabatic_ionisation_energy": {"the_ion_is": "rearranged", "eV": {"ωB97M-V": 8.04, "PBE0-D3(BJ)": 8.03, "r²SCAN-D4": 8.48, "B2GP-PLYP-D3(BJ)": 10.27, "CCSD(T)": 8.58}, "agreement": "They agree on its sign, and span 2.24 eV (28% of ωB97M-V's).", "of_which_eV": {"zero-point": 0.06, "spin–orbit": 0.0}}, "the_ion's_relaxation_from_the_neutral's_structure_in_ωB97M-V_eV": -3.19, "the_orbital_that_is_emptied_in_ωB97M-V": {"percent_on": {"C 2p": 49, "O 2p": 34, "Cr 3d": 11}, "rms_radius_Å": 1.8, "without_that_electron_it_is_a": "doublet"}, "notes": ["CrO2Me2⁺ has 1 new O–C contact at a bonding distance (1.44 Å).", "A spectrum is unlikely to show the adiabatic value, since that form is so unlike the neutral, and a barrier may lie between them.", "In the search's def2-SVP, the lowest form with the neutral's bonds is a doublet 2.6 eV higher, which may not be a minimum."]}, "attachment": {"vertical_electron_affinity": {"eV": {"ωB97M-V": 2.26, "PBE0-D3(BJ)": 2.13, "r²SCAN-D4": 1.71, "B2GP-PLYP-D3(BJ)": 1.16, "CCSD(T)": 1.79}, "agreement": "They agree on its sign, and span 1.10 eV (49% of ωB97M-V's).", "of_which_eV": {"spin–orbit": 0.0}}, "adiabatic_electron_affinity": {"eV": {"ωB97M-V": 2.78, "PBE0-D3(BJ)": 2.65, "r²SCAN-D4": 2.3, "B2GP-PLYP-D3(BJ)": 1.7, "CCSD(T)": 2.42}, "agreement": "They agree on its sign, and span 1.08 eV (39% of ωB97M-V's).", "of_which_eV": {"zero-point": 0.05, "spin–orbit": 0.0}}, "anion's_vertical_detachment_energy": {"eV": {"ωB97M-V": 3.16, "PBE0-D3(BJ)": 3.05, "r²SCAN-D4": 2.62, "B2GP-PLYP-D3(BJ)": 1.96, "CCSD(T)": 2.64}, "agreement": "They agree on its sign, and span 1.20 eV (38% of ωB97M-V's).", "of_which_eV": {"spin–orbit": 0.0}}, "the_ion's_relaxation_from_the_neutral's_structure_in_ωB97M-V_eV": -0.47, "the_extra_electron's_orbital_in_the_relaxed_anion_in_ωB97M-V": {"percent_on": {"Cr 3d": 74, "O 2p": 15, "beyond the free atoms' filled and partly filled shells": 5}, "rms_radius_Å": 1.2, "without_that_electron_it_is_a": "singlet"}}, "breaking": {"a_threshold_is": "The least energy that an electron has to bring, for two parts at rest in their lowest forms. An ion can appear later than that, since no barrier or rate of breaking is calculated, and attachment happens only at the molecule's resonances, which aren't calculated either. A negative threshold means that the step gives out energy. To break a bond into neutrals or an ion pair, an electron usually has to excite the molecule first, which can take several eV more than the energy given. Only the breaks that are listed were calculated, and another, such as one within a ligand or the loss of H2 or HX, may need less.", "breaks": [{"parts": [{"species": "Cr(O)Me2", "name": "dimethyloxochromium", "spins": {"Cr(O)Me2": "triplet", "Cr(O)Me2⁺": "doublet", "Cr(O)Me2⁻": "quartet"}, "in_ωB97M-V_eV": {"adiabatic ionisation energy": 8.64, "adiabatic electron affinity": 1.69}}, {"species": "O", "name": "oxygen atom", "spins": {"O": "triplet", "O⁺": "quartet", "O⁻": "doublet"}, "in_ωB97M-V_eV": {"adiabatic ionisation energy": 13.79, "adiabatic electron affinity": 1.47}}], "thresholds": [{"bond dissociation energy at 0 K": "CrO2Me2 → Cr(O)Me2 + O", "eV": {"ωB97M-V": 4.61, "PBE0-D3(BJ)": 4.67, "r²SCAN-D4": 5.68, "B2GP-PLYP-D3(BJ)": 6.36, "CCSD(T)": 5.57}, "agreement": "They agree on its sign, and span 1.75 eV (38% of ωB97M-V's).", "of_which_eV": {"zero-point": -0.18, "spin–orbit": 0.0}}, {"dissociative ionisation": "e⁻ + CrO2Me2 → Cr(O)Me2⁺ + O + 2 e⁻", "eV": {"ωB97M-V": 13.25, "PBE0-D3(BJ)": 13.26, "r²SCAN-D4": 13.99, "B2GP-PLYP-D3(BJ)": 14.92, "CCSD(T)": 13.92}, "agreement": "They agree on its sign, and span 1.67 eV (13% of ωB97M-V's).", "of_which_eV": {"zero-point": -0.13, "spin–orbit": 0.0}, "dissociation_energy_of_CrO2Me2⁺_into_these_in_ωB97M-V_eV": 5.21}, {"dissociative ionisation": "e⁻ + CrO2Me2 → Cr(O)Me2 + O⁺ + 2 e⁻", "eV": {"ωB97M-V": 18.4, "PBE0-D3(BJ)": 18.49, "r²SCAN-D4": 19.37, "B2GP-PLYP-D3(BJ)": 20.01, "CCSD(T)": 19.07}, "agreement": "They agree on its sign, and span 1.61 eV (9% of ωB97M-V's).", "of_which_eV": {"zero-point": -0.18, "spin–orbit": 0.0}, "dissociation_energy_of_CrO2Me2⁺_into_these_in_ωB97M-V_eV": 10.36}, {"dissociative attachment": "e⁻ + CrO2Me2 → Cr(O)Me2⁻ + O", "eV": {"ωB97M-V": 2.92, "PBE0-D3(BJ)": 3.1, "r²SCAN-D4": 4.31, "B2GP-PLYP-D3(BJ)": 5.01, "CCSD(T)": 4.08}, "agreement": "They agree on its sign, and span 2.09 eV (72% of ωB97M-V's).", "of_which_eV": {"zero-point": -0.23, "spin–orbit": 0.0}, "dissociation_energy_of_CrO2Me2⁻_into_these_in_ωB97M-V_eV": 5.7}, {"dissociative attachment": "e⁻ + CrO2Me2 → Cr(O)Me2 + O⁻", "eV": {"ωB97M-V": 3.14, "PBE0-D3(BJ)": 3.3, "r²SCAN-D4": 4.19, "B2GP-PLYP-D3(BJ)": 4.98, "CCSD(T)": 4.17}, "agreement": "They agree on its sign, and span 1.84 eV (59% of ωB97M-V's).", "of_which_eV": {"zero-point": -0.18, "spin–orbit": 0.0}, "dissociation_energy_of_CrO2Me2⁻_into_these_in_ωB97M-V_eV": 5.92}, {"ion pair": "e⁻ + CrO2Me2 → Cr(O)Me2⁺ + O⁻ + e⁻", "eV": {"ωB97M-V": 11.78, "PBE0-D3(BJ)": 11.9, "r²SCAN-D4": 12.5, "B2GP-PLYP-D3(BJ)": 13.55, "CCSD(T)": 12.53}, "agreement": "They agree on its sign, and span 1.77 eV (15% of ωB97M-V's).", "of_which_eV": {"zero-point": -0.13, "spin–orbit": 0.0}}]}, {"parts": [{"species": "CrO2Me", "name": "methyldioxochromium", "spins": {"CrO2Me": "doublet", "CrO2Me⁺": "triplet", "CrO2Me⁻": "triplet"}, "in_ωB97M-V_eV": {"adiabatic ionisation energy, to CrO2Me⁺ (rearranged)": 7.61, "adiabatic electron affinity": 2.95}, "notes": ["CrO2Me⁺ has 1 stretched or broken Cr–C bond (3.04 Å) and 1 new O–C contact at a bonding distance (1.44 Å).", "In the search's def2-SVP, the lowest form with the neutral's bonds is a singlet 2.5 eV higher, which may not be a minimum."]}, {"species": "CH3", "name": "methyl radical", "spins": {"CH3": "doublet", "CH3⁺": "singlet", "CH3⁻": "singlet"}, "in_ωB97M-V_eV": {"adiabatic ionisation energy": 9.74, "adiabatic electron affinity": 0.05}}], "thresholds": [{"bond dissociation energy at 0 K": "CrO2Me2 → CrO2Me + CH3", "eV": {"ωB97M-V": 2.23, "PBE0-D3(BJ)": 2.23, "r²SCAN-D4": 2.43, "B2GP-PLYP-D3(BJ)": 4.5, "CCSD(T)": 2.58}, "agreement": "They agree on its sign, and span 2.27 eV (102% of ωB97M-V's).", "of_which_eV": {"zero-point": -0.19, "spin–orbit": 0.0}}, {"dissociative ionisation": "e⁻ + CrO2Me2 → CrO2Me⁺ (rearranged) + CH3 + 2 e⁻", "eV": {"ωB97M-V": 9.84, "PBE0-D3(BJ)": 9.86, "r²SCAN-D4": 10.71, "B2GP-PLYP-D3(BJ)": 11.63, "CCSD(T)": 10.7}, "agreement": "They agree on its sign, and span 1.79 eV (18% of ωB97M-V's).", "of_which_eV": {"zero-point": -0.1, "spin–orbit": 0.0}, "dissociation_energy_of_CrO2Me2⁺_into_these_in_ωB97M-V_eV": 1.8}, {"dissociative ionisation": "e⁻ + CrO2Me2 → CrO2Me + CH3⁺ + 2 e⁻", "eV": {"ωB97M-V": 11.97, "PBE0-D3(BJ)": 12.22, "r²SCAN-D4": 12.58, "B2GP-PLYP-D3(BJ)": 14.27, "CCSD(T)": 12.39}, "agreement": "They agree on its sign, and span 2.30 eV (19% of ωB97M-V's).", "of_which_eV": {"zero-point": -0.15, "spin–orbit": 0.0}, "dissociation_energy_of_CrO2Me2⁺_into_these_in_ωB97M-V_eV": 3.93}, {"dissociative attachment": "e⁻ + CrO2Me2 → CrO2Me⁻ + CH3", "eV": {"ωB97M-V": -0.72, "PBE0-D3(BJ)": -0.61, "r²SCAN-D4": -0.04, "B2GP-PLYP-D3(BJ)": 0.76, "CCSD(T)": -0.05}, "agreement": "They disagree on its sign, and span 1.48 eV (206% of ωB97M-V's).", "of_which_eV": {"zero-point": -0.24, "spin–orbit": 0.0}, "dissociation_energy_of_CrO2Me2⁻_into_these_in_ωB97M-V_eV": 2.06}, {"dissociative attachment": "e⁻ + CrO2Me2 → CrO2Me + CH3⁻", "eV": {"ωB97M-V": 2.18, "PBE0-D3(BJ)": 2.3, "r²SCAN-D4": 2.56, "B2GP-PLYP-D3(BJ)": 4.55, "CCSD(T)": 2.53}, "agreement": "They agree on its sign, and span 2.37 eV (109% of ωB97M-V's).", "of_which_eV": {"zero-point": -0.22, "spin–orbit": 0.0}, "dissociation_energy_of_CrO2Me2⁻_into_these_in_ωB97M-V_eV": 4.96}, {"ion pair": "e⁻ + CrO2Me2 → CrO2Me⁻ + CH3⁺ + e⁻", "eV": {"ωB97M-V": 9.01, "PBE0-D3(BJ)": 9.38, "r²SCAN-D4": 10.11, "B2GP-PLYP-D3(BJ)": 10.54, "CCSD(T)": 9.75}, "agreement": "They agree on its sign, and span 1.53 eV (17% of ωB97M-V's).", "of_which_eV": {"zero-point": -0.2, "spin–orbit": 0.0}}]}], "notes": ["In ωB97M-V the lowest dissociative ionisation here is e⁻ + CrO2Me2 → CrO2Me⁺ (rearranged) + CH3 + 2 e⁻, at 9.84 eV. It's the lowest in the other methods too.", "Of the thresholds given, the lowest whose ion keeps its own bonds is e⁻ + CrO2Me2 → CrO2Me + CH3⁺ + 2 e⁻, at 11.97 eV.", "In ωB97M-V the lowest dissociative attachment here is e⁻ + CrO2Me2 → CrO2Me⁻ + CH3, at -0.72 eV. It's the lowest in the other methods too."]}, "structures": [{"species": "CrO2Me2", "spin": "singlet", "in_ωB97X-D3(BJ)": {"parts": [{"part": "Cr", "count": 1, "Hirshfeld_charge_e": 0.72}, {"part": "O", "count": 2, "distances_Å": {"Cr–O": 1.543}, "Hirshfeld_charge_e": -0.3}, {"part": "Me", "count": 2, "distances_Å": {"Cr–C": 1.964}, "Hirshfeld_charge_e": -0.06}], "angles_degrees": {"C–Cr–C": [113], "C–Cr–O": [108], "O–Cr–O": [113]}, "zero_point_energy_eV": 2.149, "atoms_Å": "Cr 0.000 0.000 0.000; O 0.580 -1.422 -0.150; O -1.302 0.196 -0.805; C -0.414 0.283 1.899; H 0.525 0.171 2.446; H -1.145 -0.446 2.249; H -0.815 1.296 1.990; C 1.330 1.270 -0.690; H 0.909 2.270 -0.561; H 1.538 1.080 -1.742; H 2.236 1.134 -0.094"}}, {"species": "CrO2Me2⁺", "spin": "doublet", "⟨S²⟩_in_ωB97M-V": 0.79, "starts_relaxed": {"by the learned potential": 20, "by DFT": 4}, "in_ωB97X-D3(BJ)": {"parts": [{"part": "Cr", "count": 1, "Hirshfeld_charge_e": 0.97, "Hirshfeld_spin": 1.16}, {"part": "O", "count": 1, "distances_Å": {"Cr–O": 1.512}, "Hirshfeld_charge_e": -0.17, "Hirshfeld_spin": -0.13}, {"part": "O", "count": 1, "distances_Å": {"Cr–O": 1.661}, "Hirshfeld_charge_e": -0.21, "Hirshfeld_spin": 0.02}, {"part": "Me", "count": 1, "distances_Å": {"Cr–C": 1.939}, "Hirshfeld_charge_e": 0.11, "Hirshfeld_spin": -0.05}, {"part": "Me", "count": 1, "distances_Å": {"Cr–C": 2.966}, "Hirshfeld_charge_e": 0.3, "Hirshfeld_spin": 0.0}], "angles_degrees": {"C–Cr–C": [110], "C–Cr–O": [16, 101, 104, 106], "O–Cr–O": [116]}, "zero_point_energy_eV": 2.214, "atoms_Å": "Cr 0.000 0.000 0.000; O -0.929 -0.735 -0.939; O 0.332 1.581 -0.387; C -0.981 0.058 1.671; H -0.917 -0.996 1.982; H -2.017 0.378 1.587; H -0.394 0.722 2.313; C 0.017 2.694 -1.240; H -0.498 2.330 -2.129; H 0.964 3.166 -1.504; H -0.607 3.383 -0.671"}}, {"species": "CrO2Me2⁻", "spin": "doublet", "⟨S²⟩_in_ωB97M-V": 0.77, "starts_relaxed": {"by the learned potential": 20, "by DFT": 2}, "in_ωB97X-D3(BJ)": {"parts": [{"part": "Cr", "count": 1, "Hirshfeld_charge_e": 0.53, "Hirshfeld_spin": 1.05}, {"part": "O", "count": 2, "distances_Å": {"Cr–O": 1.593}, "Hirshfeld_charge_e": -0.49, "Hirshfeld_spin": -0.04}, {"part": "Me", "count": 2, "distances_Å": {"Cr–C": 2.029}, "Hirshfeld_charge_e": -0.28, "Hirshfeld_spin": 0.01}], "angles_degrees": {"C–Cr–C": [96], "C–Cr–O": [108], "O–Cr–O": [124]}, "zero_point_energy_eV": 2.103, "atoms_Å": "Cr 0.000 0.000 0.000; O -0.789 0.695 1.196; O 1.155 0.715 -0.832; C -1.356 -0.756 -1.306; H -0.842 -1.368 -2.053; H -1.898 0.049 -1.816; H -2.074 -1.380 -0.765; C 0.694 -1.794 0.645; H 1.482 -1.663 1.395; H 1.100 -2.354 -0.203; H -0.128 -2.365 1.089"}}], "notes_on_the_results": {"doubts": ["ωB97M-V is 1.16 eV from CCSD(T) for e⁻ + CrO2Me2 → Cr(O)Me2⁻ + O (and over 0.35 eV for the adiabatic electron affinity, the vertical electron affinity, the anion's vertical detachment energy, the adiabatic ionisation energy and 9 more thresholds), so the main value is unsure.", "CCSD(T) is unsure, since its triples move it by 1.91 eV for e⁻ + CrO2Me2 → Cr(O)Me2⁻ + O (and over 0.6 eV for the vertical electron affinity, the anion's vertical detachment energy, the adiabatic ionisation energy and 9 more thresholds).", "The double hybrid lies 2.16 eV outside the other functionals' range for the vertical ionisation energy (and over 0.6 eV for the anion's vertical detachment energy, the adiabatic ionisation energy and 11 thresholds). Either side may be wrong, as where one determinant describes a species badly.", "In the reference determinant of CCSD(T), CrO2Me2⁺ is a mixture of spins (⟨S²⟩ is 0.98, against 0.75 for a pure doublet), which makes CCSD(T) and B2GP-PLYP-D3(BJ) less sure.", "In the reference determinant of B2GP-PLYP-D3(BJ), CrO2Me2⁻ is a mixture of spins (⟨S²⟩ is 0.92, against 0.75 for a pure doublet), which makes B2GP-PLYP-D3(BJ) less sure.", "In the reference determinant of B2GP-PLYP-D3(BJ), Cr(O)Me2 is a mixture of spins (⟨S²⟩ is 2.27, against 2.00 for a pure triplet), which makes B2GP-PLYP-D3(BJ) less sure.", "In the reference determinant of CCSD(T), Cr(O)Me2⁺ is a mixture of spins (⟨S²⟩ is 0.95, against 0.75 for a pure doublet), which makes CCSD(T) and B2GP-PLYP-D3(BJ) less sure.", "In the reference determinant of B2GP-PLYP-D3(BJ), CrO2Me is a mixture of spins (⟨S²⟩ is 1.59, against 0.75 for a pure doublet), which makes B2GP-PLYP-D3(BJ) less sure.", "In the reference determinant of CCSD(T), CrO2Me⁺ is a mixture of spins (⟨S²⟩ is 2.18, against 2.00 for a pure triplet), which makes CCSD(T) and B2GP-PLYP-D3(BJ) less sure.", "In the reference determinant of CCSD(T), CrO2Me2⁺ at the neutral's structure is a mixture of spins (⟨S²⟩ is 1.12, against 0.75 for a pure doublet), which makes CCSD(T) and B2GP-PLYP-D3(BJ) less sure.", "In B2GP-PLYP-D3(BJ) and CCSD(T), CrO2Me2⁺ at the neutral's structure slid away from the electronic state that it started in."]}, "run_times": ["ωB97X-D3(BJ) relaxations of a neutral species, with its vibrations, and its single points in four functionals and with spin–orbit coupling, and its ions at that structure, its Hartree–Fock orbitals and its dipole in small fields, in PySCF, 5 runs (1 to 11 atoms): 35 to 1,309 s each on 4 vCPUs (AMD EPYC).", "CCSD(T) in a quadruple-zeta basis, in PySCF, 18 runs (7 to 11 atoms): 127 to 1,685 s each on 16 vCPUs (AMD EPYC, Intel Xeon).", "search over the ions' shapes, conformers and spins, with the learned potential OrbMol-v2, 4 runs (4 to 11 atoms): 24 to 40 s each on 4 vCPUs (AMD EPYC).", "ωB97X-D3(BJ) relaxations of a cation, with its vibrations, and its single points in four functionals and with spin–orbit coupling, in PySCF, 5 runs (1 to 11 atoms): 7 to 1,461 s each on 4 vCPUs (AMD EPYC).", "ωB97X-D3(BJ) relaxations of an anion, with its vibrations, and its single points in four functionals and with spin–orbit coupling, in PySCF, 5 runs (1 to 11 atoms): 10 to 1,582 s each on 4 vCPUs (AMD EPYC).", "search over shapes, conformers and spins, with the learned potential OrbMol-v2 (10 atoms): 24 s on 4 vCPUs (AMD EPYC).", "CCSD(T) in a quadruple-zeta basis, in PySCF, 6 runs (1 to 4 atoms): 5 to 14 s each on 4 vCPUs (AMD EPYC)."]}